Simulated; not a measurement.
{"formula": "PdSn2", "space_group": "I4_1/acd", "property": "a structure, formation energy and energy above competing phases from up to four learned potentials", "method": {"name": "a look by learned potentials, starting from the crystal as relaxed in r²SCAN", "program": "UPET 0.3.1; MACE 0.3.16; ASE 3.30", "run_in": "the learned potential PET-MAD", "as_run": ["Learned potentials relaxed the crystal again, with its symmetry kept, so the structure and all values here come from their relaxations and not from DFT's. They give no moments and no gap. This is PET-MAD's structure."], "in_general": "Up to four learned potentials, and not DFT, relax the crystal, its elements and its likeliest competing phases: PET-MAD 1.6 and PET-OMATPES, which learned r²SCAN, and PET-OMat and MACE-MPA-0, which learned PBE. The first that suits it gives the values. None has dispersion or tells magnetic orders apart. For nine in ten dense, nonmagnetic crystals, volume was within 1% of r²SCAN's, and energy above competing phases within 25 meV per atom. ASE relaxes each structure, and our own scripts compare their energies. A gas is taken as a solid, with a fixed correction to r²SCAN's gas in the potentials that learned that functional."}, "notes": ["potential | learned from | space group | volume (Å³ per atom) | formation energy (eV per atom) | height above the lowest mixture (meV per atom) | height above the formula's lowest other listed structure (meV per atom)", "Fixed settings of the potentials' relaxations of a crystal and its competing phases, unless a run says otherwise: BFGS moves the atoms and the cell together, in steps of up to 0.15 Å, until the forces are under 0.003 eV/Å or ten energies in a row lie within 0.04 meV per atom. It stops after 300 steps, or fewer in a cell of over 20 atoms, and has then settled only if its energy moved by under 2 meV per atom in the last fifth of those steps."], "values": {"volume_in_a_learned_potential_at_its_own_relaxed_structure_in_Å³_per_atom": 22.01, "formation_energy_in_a_learned_potential_at_its_own_relaxed_structures_in_eV_per_atom": -0.329, "energy_above_competing_phases_in_a_learned_potential_at_its_own_relaxed_structures_in_meV_per_atom": 20}, "structure": {"origin_choice": 2, "cell": {"a": 6.531, "c": 24.566}, "sites": [["Pd", "16d", 0, 0.25, 0.3166], ["Sn", "16e", 0.2508, 0, 0.25], ["Sn", "16f", 0.159, 0.409, 0.125]], "relaxed_in": "r²SCAN", "starting_structure": "a measured one from the Crystallography Open Database"}, "notes_on_the_results": {"notes": ["Learned potentials relaxed the crystal again, with its symmetry kept, so the structure and all values here come from their relaxations and not from DFT's. They give no moments and no gap. This is PET-MAD's structure.", "Relaxed PdSn₂: space group I4_1/acd, 24 atoms in the primitive cell, 22.01 Å³ per atom, 8.65 g/cm³", "{\"group\": \"I4_1/acd\", \"origin\": 2, \"cell\": {\"a\": 6.539, \"c\": 24.708}, \"sites\": [[\"Pd\", \"16d\", 0, 0.25, 0.3165], [\"Sn\", \"16e\", 0.251, 0, 0.25], [\"Sn\", \"16f\", 0.1588, 0.4088, 0.125]]}", "Neighbours: Pd has 8 Sn (2 at 2.83, 2 at 2.84 and 4 at 2.85 Å) and 1 Pd at 2.89 Å. Sn1 has 4 Pd (2 at 2.83 and 2 at 2.84 Å) and 6 Sn (2 at 3.20 and 4 at 3.27 Å). Sn2 has 4 Pd at 2.85 Å and 3 Sn (1 at 2.94 and 2 at 3.20 Å).", "PET-MAD | r²SCAN | I4_1/acd | 22.01 | −0.329 | 14 | 20", "PET-OMATPES | r²SCAN | I4_1/acd | 21.89 | −0.317 | 23 | 32", "PET-OMat | PBE | I4_1/acd | 22.49 | −0.391 | −19 | −28", "MACE-MPA-0 | PBE | I4_1/acd | 22.31 | −0.398 | −18 | −7", "Each potential's energies are on its own scale. It relaxed the elements too, and the listed phases that were likeliest to compete: 8 compounds of other formulas and one other structure of this formula. In PET-MAD the energy above these competing phases is 20 meV per atom, which is the height above the lowest other listed structure.", "In PET-MAD, the lowest mixture is 78% Pd₃Sn₄ (structure by analogy, space group C2/m) and 22% elemental Sn (space group Fd-3m), by atoms. In PET-OMATPES, it is 67% PdSn (from the Materials Project, space group Pnma) and 33% elemental Sn (space group Fd-3m), by atoms. In PET-OMat, it is 67% PdSn₃ (from the Materials Project, space group Cmce) and 33% PdSn (from the Materials Project, space group Pnma), by atoms. In MACE-MPA-0, it is 53% PdSn₃ (from the Materials Project, space group Cmce) and 47% Pd₃Sn₄ (structure by analogy, space group C2/m), by atoms. In each potential, the formula's lowest other listed structure is PdSn₂ (structure by analogy, space group Fm-3m).", "Relaxing the crystal took 11 steps in PET-MAD, 10 steps in PET-OMATPES (from PET-MAD's result), 14 steps in PET-OMat and 11 steps in MACE-MPA-0."]}, "run_times": {"this_calculation": ["The learned potentials MACE-MPA-0, PET-MAD, PET-OMat and PET-OMATPES, relaxation in each, 14 runs: from 16 s (3 atoms) to 55 s (32 atoms) on 4 vCPUs, summing to 5.5 min."]}}